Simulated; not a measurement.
{"formula": "InBO3", "space_group": "R-3c", "property": "dielectric response", "method": {"name": "r²SCAN perturbation theory, at 0 K", "program": "dft", "known_error": "In our tests against measurements, in r²SCAN, electronic permittivities of main-group and closed-shell compounds were typically 4% too high (65 crystals), and static ones under 20 were 4% off (85, mostly measured at room temperature)."}, "notes": ["The indices and the reflectance, at normal incidence, hold well below the gap and above the vibrations, and the polarisability is by Clausius and Mossotti's relation. A single permittivity is a mean over directions, and the single index and the reflectance follow from the mean electronic permittivity. The principal indices are listed lowest first, and the birefringence is their spread.", "Tensors have x along a and y in the plane of a and b, and a Born tensor is that of the atom at its site's listed position, with a row for each direction of the field.", "The listed frequencies are harmonic, at Γ and transverse, with each degenerate set given once. Stability away from Γ wasn't calculated.", "The remaining notes are on the crystal's structure and ground state.", "The gap in r²SCAN is typically 20 to 30% too narrow, by our tests."], "structure": {"cell": {"a": 4.841, "c": 15.513}, "sites": [["In", "6b", 0, 0, 0], ["B", "6a", 0, 0, 0.25], ["O", "18e", 0.2844, 0, 0.25]], "relaxed_in": "r²SCAN", "starting_structure": "a measured one from the Crystallography Open Database"}, "values": {"static_permittivity": 9.45, "electronic_permittivity": 3.42, "ionic_permittivity": 6.02, "refractive_index": 1.85, "principal_refractive_indices": [1.777, 1.886, 1.886], "birefringence": 0.109, "reflectance_below_the_gap": 0.089, "electronic_polarisability_Å3_per_formula_unit": 5.6, "static_permittivity_tensor": [[9.5, 0, 0], [0, 9.5, 0], [0, 0, 9.33]], "electronic_permittivity_tensor": [[3.56, 0, 0], [0, 3.56, 0], [0, 0, 3.16]], "born_charges_e": [{"site": "In", "mean": 3.5, "tensor": [[3.5, 0.05, 0], [-0.05, 3.5, 0], [0, 0, 3.49]]}, {"site": "B", "mean": 2.18, "tensor": [[2.92, 0, 0], [0, 2.92, 0], [0, 0, 0.71]]}, {"site": "O", "mean": -1.89, "tensor": [[-2.66, 0, 0], [0, -1.62, -0.38], [0, -0.31, -1.4]]}], "infrared_active_frequencies_cm-1": [155, 178, 213, 354, 414, 662, 722, 1239], "permittivity_that_each_adds": [0.84, 1.71, 1.37, 1.1, 0.2, 0.09, 0.16, 0.57], "other_optical_frequencies_cm-1": [231, 236, 295, 358, 480, 640, 746, 937, 944, 1239], "highest_polar_longitudinal_frequency_cm-1": 1389}, "measured": ["The measured refractive index is 1.752, for light polarised along c, in the long-wavelength limit, by minimum deviation in a prism, on a single crystal (Medenbach et al., Materials Research Bulletin, 2013).", "The measured refractive index is 1.849, for light polarised in the basal plane, in the long-wavelength limit, by minimum deviation in a prism, on a single crystal (Medenbach et al., Materials Research Bulletin, 2013).", "An index that is measured with visible or near-infrared light lies above its long-wavelength limit, and the more so the nearer the light is to the gap.", "Measured: refractive index 1.8782 (at 589.3 nm, in the basal plane, minimum-deviation prism).", "Measured: refractive index 1.8488 (in the basal plane, minimum-deviation prism).", "Measured: refractive index 1.7756 (at 589.3 nm, along c, minimum-deviation prism)."], "ground_state": {"method": "r²SCAN", "program": "dft", "energy_above_hull_meV_per_atom": 0, "magnetic_order": "none"}, "notes_on_the_results": {"notes": ["Of the 6.02 that the ions add to the mean permittivity, 1.71 comes from the vibration at 178 cm⁻¹ (kinetic energy 71% O and 23% In), 1.37 from that at 213 cm⁻¹ (54% O and 45% In) and 1.10 from that at 354 cm⁻¹ (72% O and 19% In). The lowest vibration that adds 0.1 or more is at 155 cm⁻¹ (70% In and 29% O), and adds 0.84. The polar vibrations' mean frequency, weighted by what each adds and taken over inverse squares, is 215 cm⁻¹.", "The lowest optical vibration's kinetic energy is 70% In and 29% O, and the highest one's 76% B and 24% O.", "The structure's symmetry forbids piezoelectricity."]}, "run_times": {"this_property": ["r²SCAN DFPT Γ-point phonons, permittivity and Born charges with their ground state (10 atoms, 108 k-points, 144-point k-mesh for the field's response in a reduced basis): 1.8 min on 16 vCPUs (AMD EPYC)."]}}